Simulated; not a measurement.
{"formula": "MgPdTeO6", "space_group": "P-31c", "property": "band gap", "method": {"name": "HSE06, without phonons or spin–orbit coupling, but for the values that name the coupling", "program": "dft", "known_error": "We have no test on such crystals, and in our tests on nine compounds of Pd, Pt or Ir without moments, none an oxide, fluoride or chloride, HSE06 missed the measured gap by 0.3 eV on average, either way."}, "notes": ["If this gap lies between the filled and the empty d levels of Pd, excitations within that shell can absorb light far below it.", "HSE06's band edges were sought on its k-mesh, at points where the ground state's bands lie at or near their edges, and where its own levels pointed to a narrower gap. So a place that symmetry doesn't fix is usually taken from those bands, and is only rough.", "The change that spin–orbit coupling makes to the gap is from HSE06 made self-consistent with it.", "Coordinates of k are in the reciprocal axes of the conventional cell."], "structure": {"cell": {"a": 5.081, "c": 9.034}, "sites": [["Mg", "2b", 0, 0, 0], ["Pd", "2c", "1/3", "2/3", 0.25], ["Te", "2d", "2/3", "1/3", 0.25], ["O", "12i", 0.0089, 0.3551, 0.6326]], "relaxed_in": "r²SCAN", "starting_structure": "a calculated one from the Alexandria database"}, "values": {"band_gap_eV": 3.44, "gap_type": "indirect, but nearly direct", "valence_top_at": "near k = (0.58, −0.17, 0.33)", "conduction_bottom_at": "near k = (0.22, 0.22, 0.41)", "least_direct_gap_eV": 3.47, "least_direct_gap_at": "near k = (0.25, 0.21, 0.47)", "band_gap_with_spin_orbit_eV": 3.45, "least_direct_gap_with_spin_orbit_eV": 3.48}, "ground_state": {"method": "r²SCAN", "program": "dft", "energy_above_hull_meV_per_atom": 0, "band_gap_eV": 2.08, "band_gap_with_spin_orbit_eV": 2.09, "magnetic_order": "none"}, "run_times": {"this_property": ["HSE06 single point with band energies, 2 runs (18 atoms): 21 s (32 k-points, bands at 4 k-points) and 25 s (48 k-points, bands at 5 k-points) on 16 vCPUs (AMD EPYC).", "HSE06+SOC single point with band energies (18 atoms, 32 k-points, bands at 4 k-points): 1.7 min on 32 vCPUs (AMD EPYC).", "Together these used 68 vCPU-minutes."]}}